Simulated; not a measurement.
{"formula": "Ca4Bi2O9", "space_group": "P-3c1", "property": "infrared spectrum", "method": {"name": "r²SCAN, from the harmonic vibrations at Γ and the Born charges", "program": "dft", "known_error": "In our tests of r²SCAN on 200 measured infrared and Raman lines of 41 crystals, half of the frequencies were within 1.6% and nine in ten within 7%, soft ones worst, but no intensity was compared with a measurement."}, "notes": ["By symmetry, the optical modes are 7A1g + 15Eg, seen in Raman spectra alone; 7A2u + 14Eu, seen in infrared spectra alone; and 7A1u + 8A2g, seen in neither.", "Only a few kinds of bond are examined in naming a mode's motion, so it may also stretch others.", "The lines are at their harmonic, transverse frequencies. Stability away from Γ wasn't calculated. Intensities are areas, averaged over directions and for a mole of the formula as it's written. A relative one has the largest as 100, and is null where symmetry forbids the line. Brackets give the direction of the field that is absorbed. Only the main shares of the kinetic energy are given.", "The values leave out spin–orbit coupling.", "The remaining notes are on the crystal's structure and ground state.", "The gap in r²SCAN is typically 20 to 30% too narrow, by our tests."], "values": {"infrared_active_lines": 21, "strongest_line_cm-1": 417, "its_intensity_km_per_mol": 1970, "total_intensity_km_per_mol": 9641, "highest_polar_longitudinal_frequency_cm-1": 611, "lines": [{"frequency_cm-1": 65, "symmetry": "Eg", "relative_intensity": null, "raman_active": true, "kinetic_energy": "Bi 65%, O 18%, Ca 17%", "motion": "shifts Bi₂O₉ groups"}, {"frequency_cm-1": 67, "symmetry": "Eu (⊥ c)", "relative_intensity": 0, "raman_active": false, "kinetic_energy": "Bi 62%, Ca 21%, O 17%", "motion": "turns Bi₂O₉ groups"}, {"frequency_cm-1": 80, "symmetry": "A2g", "relative_intensity": null, "raman_active": false, "kinetic_energy": "Bi 84%", "motion": "shifts Bi₂O₉ groups"}, {"frequency_cm-1": 103, "symmetry": "Eg", "relative_intensity": null, "raman_active": true, "kinetic_energy": "Bi 84%", "motion": "turns Bi₂O₉ groups"}, {"frequency_cm-1": 132, "symmetry": "A2u (∥ c)", "relative_intensity": 0, "raman_active": false, "kinetic_energy": "Ca 57%, Bi 28%"}, {"frequency_cm-1": 137, "symmetry": "A1u", "relative_intensity": null, "raman_active": false, "kinetic_energy": "Ca 64%, O 28%"}, {"frequency_cm-1": 156, "symmetry": "A1g", "relative_intensity": null, "raman_active": true, "kinetic_energy": "Ca 89%"}, {"frequency_cm-1": 173, "symmetry": "A2g", "relative_intensity": null, "raman_active": false, "kinetic_energy": "Ca 88%"}, {"frequency_cm-1": 173, "symmetry": "A1u", "relative_intensity": null, "raman_active": false, "kinetic_energy": "Bi 78%, Ca 20%", "motion": "bends Bi₂O₉ groups"}, {"frequency_cm-1": 174, "symmetry": "Eu (⊥ c)", "relative_intensity": 5, "raman_active": false, "kinetic_energy": "Ca 68%, O 19%"}, {"frequency_cm-1": 180, "symmetry": "A1g", "relative_intensity": null, "raman_active": true, "kinetic_energy": "Bi 86%", "motion": "bends Bi₂O₉ groups"}, {"frequency_cm-1": 184, "symmetry": "Eu (⊥ c)", "relative_intensity": 0, "raman_active": false, "kinetic_energy": "Ca 67%, Bi 19%"}, {"frequency_cm-1": 185, "symmetry": "A2g", "relative_intensity": null, "raman_active": false, "kinetic_energy": "Ca 76%, O 23%"}, {"frequency_cm-1": 220, "symmetry": "Eg", "relative_intensity": null, "raman_active": true, "kinetic_energy": "O 69%, Ca 24%", "motion": "bends Bi₂O₉ groups"}, {"frequency_cm-1": 226, "symmetry": "Eg", "relative_intensity": null, "raman_active": true, "kinetic_energy": "Ca 52%, O 37%"}, {"frequency_cm-1": 228, "symmetry": "A1g", "relative_intensity": null, "raman_active": true, "kinetic_energy": "Ca 87%"}, {"frequency_cm-1": 231, "symmetry": "Eg", "relative_intensity": null, "raman_active": true, "kinetic_energy": "Ca 49%, O 49%"}, {"frequency_cm-1": 232, "symmetry": "Eu (⊥ c)", "relative_intensity": 7, "raman_active": false, "kinetic_energy": "Ca 51%, O 43%"}, {"frequency_cm-1": 233, "symmetry": "A2u (∥ c)", "relative_intensity": 75, "raman_active": false, "kinetic_energy": "O 71%, Ca 24%"}, {"frequency_cm-1": 245, "symmetry": "Eg", "relative_intensity": null, "raman_active": true, "kinetic_energy": "Ca 82%, O 18%"}, {"frequency_cm-1": 249, "symmetry": "Eu (⊥ c)", "relative_intensity": 6, "raman_active": false, "kinetic_energy": "Ca 73%"}, {"frequency_cm-1": 257, "symmetry": "Eu (⊥ c)", "relative_intensity": 34, "raman_active": false, "kinetic_energy": "O 74%, Ca 25%", "motion": "bends Bi₂O₉ groups"}, {"frequency_cm-1": 259, "symmetry": "Eg", "relative_intensity": null, "raman_active": true, "kinetic_energy": "Ca 57%, O 37%"}, {"frequency_cm-1": 271, "symmetry": "A2u (∥ c)", "relative_intensity": 0, "raman_active": false, "kinetic_energy": "Ca 69%, O 28%"}, {"frequency_cm-1": 272, "symmetry": "Eg", "relative_intensity": null, "raman_active": true, "kinetic_energy": "Ca 80%, O 16%"}, {"frequency_cm-1": 272, "symmetry": "A2g", "relative_intensity": null, "raman_active": false, "kinetic_energy": "O 76%, Ca 19%", "motion": "turns Bi₂O₉ groups"}, {"frequency_cm-1": 280, "symmetry": "Eu (⊥ c)", "relative_intensity": 2, "raman_active": false, "kinetic_energy": "Ca 54%, O 38%"}, {"frequency_cm-1": 282, "symmetry": "A1u", "relative_intensity": null, "raman_active": false, "kinetic_energy": "Ca 89%"}, {"frequency_cm-1": 292, "symmetry": "A1g", "relative_intensity": null, "raman_active": true, "kinetic_energy": "O 87%", "motion": "bends Bi₂O₉ groups"}, {"frequency_cm-1": 303, "symmetry": "A2u (∥ c)", "relative_intensity": 12, "raman_active": false, "kinetic_energy": "O 86%", "motion": "bends Bi₂O₉ groups"}, {"frequency_cm-1": 304, "symmetry": "Eg", "relative_intensity": null, "raman_active": true, "kinetic_energy": "O 90%"}, {"frequency_cm-1": 312, "symmetry": "A2g", "relative_intensity": null, "raman_active": false, "kinetic_energy": "O 97%", "motion": "bends Bi₂O₉ groups"}, {"frequency_cm-1": 316, "symmetry": "Eu (⊥ c)", "relative_intensity": 25, "raman_active": false, "kinetic_energy": "O 95%"}, {"frequency_cm-1": 322, "symmetry": "A1u", "relative_intensity": null, "raman_active": false, "kinetic_energy": "O 89%", "motion": "bends Bi₂O₉ groups"}, {"frequency_cm-1": 346, "symmetry": "Eg", "relative_intensity": null, "raman_active": true, "kinetic_energy": "O 92%", "motion": "bends Bi₂O₉ groups"}, {"frequency_cm-1": 353, "symmetry": "Eg", "relative_intensity": null, "raman_active": true, "kinetic_energy": "O 85%", "motion": "bends Bi₂O₉ groups"}, {"frequency_cm-1": 355, "symmetry": "Eu (⊥ c)", "relative_intensity": 54, "raman_active": false, "kinetic_energy": "O 93%", "motion": "bends Bi₂O₉ groups"}, {"frequency_cm-1": 362, "symmetry": "Eu (⊥ c)", "relative_intensity": 27, "raman_active": false, "kinetic_energy": "O 96%", "motion": "bends Bi₂O₉ groups"}, {"frequency_cm-1": 376, "symmetry": "A2u (∥ c)", "relative_intensity": 36, "raman_active": false, "kinetic_energy": "O 91%"}, {"frequency_cm-1": 417, "symmetry": "Eu (⊥ c)", "relative_intensity": 100, "raman_active": false, "kinetic_energy": "O 89%", "motion": "stretches Bi–O"}, {"frequency_cm-1": 418, "symmetry": "A1g", "relative_intensity": null, "raman_active": true, "kinetic_energy": "O 88%", "motion": "bends Bi₂O₉ groups"}, {"frequency_cm-1": 418, "symmetry": "Eg", "relative_intensity": null, "raman_active": true, "kinetic_energy": "O 89%", "motion": "stretches Bi–O"}, {"frequency_cm-1": 420, "symmetry": "A1u", "relative_intensity": null, "raman_active": false, "kinetic_energy": "O 89%", "motion": "bends Bi₂O₉ groups"}, {"frequency_cm-1": 422, "symmetry": "A2g", "relative_intensity": null, "raman_active": false, "kinetic_energy": "O 94%", "motion": "bends Bi₂O₉ groups"}, {"frequency_cm-1": 473, "symmetry": "Eu (⊥ c)", "relative_intensity": 0, "raman_active": false, "kinetic_energy": "O 97%", "motion": "stretches Bi–O"}, {"frequency_cm-1": 474, "symmetry": "Eg", "relative_intensity": null, "raman_active": true, "kinetic_energy": "O 97%"}, {"frequency_cm-1": 486, "symmetry": "A2u (∥ c)", "relative_intensity": 36, "raman_active": false, "kinetic_energy": "O 93%", "motion": "stretches Bi–O"}, {"frequency_cm-1": 523, "symmetry": "Eu (⊥ c)", "relative_intensity": 24, "raman_active": false, "kinetic_energy": "O 95%", "motion": "stretches Bi–O antisymmetrically"}, {"frequency_cm-1": 530, "symmetry": "Eu (⊥ c)", "relative_intensity": 41, "raman_active": false, "kinetic_energy": "O 95%", "motion": "stretches Bi–O antisymmetrically"}, {"frequency_cm-1": 532, "symmetry": "Eg", "relative_intensity": null, "raman_active": true, "kinetic_energy": "O 96%", "motion": "stretches Bi–O antisymmetrically"}, {"frequency_cm-1": 537, "symmetry": "Eg", "relative_intensity": null, "raman_active": true, "kinetic_energy": "O 96%", "motion": "stretches Bi–O antisymmetrically"}, {"frequency_cm-1": 551, "symmetry": "A2g", "relative_intensity": null, "raman_active": false, "kinetic_energy": "O 91%", "motion": "stretches Bi–O"}, {"frequency_cm-1": 569, "symmetry": "A1g", "relative_intensity": null, "raman_active": true, "kinetic_energy": "O 98%", "motion": "stretches Bi–O symmetrically"}, {"frequency_cm-1": 570, "symmetry": "A2u (∥ c)", "relative_intensity": 5, "raman_active": false, "kinetic_energy": "O 97%", "motion": "stretches Bi–O"}, {"frequency_cm-1": 572, "symmetry": "A1u", "relative_intensity": null, "raman_active": false, "kinetic_energy": "O 98%", "motion": "stretches Bi–O symmetrically"}, {"frequency_cm-1": 597, "symmetry": "A2g", "relative_intensity": null, "raman_active": false, "kinetic_energy": "O 94%", "motion": "stretches Bi–O symmetrically"}, {"frequency_cm-1": 600, "symmetry": "A1g", "relative_intensity": null, "raman_active": true, "kinetic_energy": "O 97%", "motion": "stretches Bi–O symmetrically"}, {"frequency_cm-1": 604, "symmetry": "A1u", "relative_intensity": null, "raman_active": false, "kinetic_energy": "O 92%", "motion": "stretches Bi–O symmetrically"}]}, "structure": {"cell": {"a": 5.753, "c": 15.122}, "sites": [["Ca", "4d", "1/3", "2/3", 0.0227], ["Ca", "4d", "1/3", "2/3", 0.3075], ["Bi", "4c", 0, 0, 0.1451], ["O", "6f", 0.2689, 0, 0.25], ["O", "12g", 0.0387, 0.3432, 0.9125]], "relaxed_in": "r²SCAN", "starting_structure": "a calculated one from the Alexandria database"}, "ground_state": {"method": "r²SCAN", "program": "dft", "energy_above_hull_meV_per_atom": 7, "magnetic_order": "none"}, "notes_on_the_results": {"notes": ["The Born charges, as means over directions and each element's atoms, are 2.54 for Ca, 4.14 for Bi and −2.05 for O. A line's dipole needn't follow from the mean Born charges, since their principal values run from 1.73 to 2.89 for Ca and from −2.76 to −1.47 for O.", "The remaining notes are on the crystal's structure and ground state.", "The crystal lies 7 meV per atom above another structure of this formula, one built by analogy with a form of Ca₄Nb₂O₉, in space group P2_1/c."]}, "run_times": {"this_property": ["r²SCAN DFPT Γ-point phonons, permittivity and Born charges with their ground state (30 atoms, 50 k-points, further k-points of its own for the field's response): 6.2 min on 16 vCPUs (AMD EPYC)."]}}